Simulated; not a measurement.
{"formula": "AgAl3", "space_group": "P-1", "property": "plasma frequency and Fermi velocity", "method": {"name": "r²SCAN", "program": "The DFT code and BoltzTraP2 26.3.1", "known_error": "In our tests on 28 metals, its plasma frequencies missed the measured ones by 13% in the median and were mostly too high, most of all in the magnets Fe and FeSn, at 1.7 and 2.6 times the measured."}, "notes": ["BoltzTraP2 interpolated the bands from 14282 irreducible k-points. The sums over the Fermi surface are at 300 K, without spin–orbit coupling. The plasma frequency is Drude's, unscreened. All electrons are taken to have one mean free path λ, which isn't calculated. Correlations that make electrons heavier are left out."], "structure": {"cell": {"a": 4.837, "b": 4.974, "c": 6.436, "alpha": 104.67, "beta": 104.41, "gamma": 109.92}, "sites": [["Ag", "2i", 0.0673, 0.3169, 0.135], ["Al", "2i", 0.1895, 0.9393, 0.3789], ["Al", "2i", 0.314, 0.564, 0.6283], ["Al", "2i", 0.4368, 0.1867, 0.8731]], "relaxed_in": "r²SCAN", "starting_structure": "a calculated one from the Alexandria database"}, "values": {"plasma_frequency_eV": 8.21, "rms_fermi_velocity_1e5_m_per_s": 11.3, "resistivity_times_mean_free_path_1e-16_ohm_m2": 8.69, "lowest_plasma_frequency_eV": 7.83, "highest_plasma_frequency_eV": 8.8, "resistivity_times_mean_free_path_along_best_axis_1e-16_ohm_m2": 7.74, "resistivity_times_mean_free_path_along_worst_axis_1e-16_ohm_m2": 9.35}, "ground_state": {"method": "r²SCAN", "program": "dft", "energy_above_hull_meV_per_atom": 51, "magnetic_order": "none"}, "notes_on_the_results": {"notes": ["The plasma frequency is 8.80 eV at 8° from b, 7.96 at 29° from [10−1] and 7.83 at 12° from the normal to the ab plane, with a root mean square of 8.21. On their own k-mesh, these sums have 0.33 states per eV and atom at the Fermi level.", "The resistivity times λ is 7.74 × 10⁻¹⁶ Ω m² at 7° from b, 9.19 at 19° from [10−1] and 9.35 at 14° from [111], with a harmonic mean of 8.69.", "The remaining notes are on the crystal's structure and ground state.", "The crystal's structure is within 0.1 Å of space group C2/c.", "Another structure of this formula, one from Alexandria in space group Pmmn, lies 45 meV per atom below the crystal."]}, "run_times": {"this_property": ["r²SCAN single point with band energies, 20 runs (8 atoms, 378 k-points): from 9 s (bands at 320 k-points) to 71 s (bands at 1,667 k-points) on 16 vCPUs (Intel Xeon), summing to 7.8 min.", "BoltzTraP2, band interpolation and Boltzmann transport, 3 runs (8 atoms, 6 bands): from 8 s (309 irreducible k-points) to 26 s (2,347 irreducible k-points) on 4 vCPUs (AMD EPYC), summing to 44 s.", "BoltzTraP2, band interpolation and Boltzmann transport, 2 runs (8 atoms, 6 bands): 2.2 min (6,670 irreducible k-points) and 8.2 min (14,282 irreducible k-points) on 32 vCPUs (AMD EPYC).", "Together these used 7.7 vCPU-hours."]}}